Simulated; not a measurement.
{"formula": "Cs2VF6", "space_group": "Immm", "property": "lattice thermal conductivity", "of": {"temperature_K": 300}, "method": {"name": "the phonons' Boltzmann equation with three-phonon, four-phonon and isotope scattering but none by spins, and wave-like tunnelling between branches, on forces from r²SCAN+U", "program": "The DFT code, phono3py 4.13 and FourPhonon 1.3, with our own scripts for the force constants", "known_error": "Our test against measurement left out runs that failed such a check."}, "notes": ["The crystal is taken as perfectly ordered, and any mixing of its elements on one kind of site, as in a solid solution, would usually lower the conductivity, and greatly if their masses differ widely.", "The forces are those of the ferromagnetic state that was calculated, at 0 K. Heat that the spins carry is left out, and so is their scattering of phonons. That scattering would lower the lattice's part, above all where the spins are disordered. In our test at 300 K, MnF₂, MnO and MnTe, and NiO and Fe₂O₃ with a U, came out at 0.7 to 1.4 times their measured conductivities, but Cr₂O₃ at 3.4 times.", "An element's sites are numbered in the order in which the structure lists them.", "Wavevectors q are in the reciprocal axes of the conventional cell.", "The remaining notes are on the crystal's structure and ground state.", "In our tests on five chlorides and bromides, the gap in r²SCAN with a U was up to 1.5 eV too narrow. We have tested no fluoride, whose gap may be several eV too narrow.", "r²SCAN+U can choose the wrong magnetic order, or give one to a crystal that really has none.", "A U can give moments to a compound with one d electron that really has none, as it does the metal SrVO₃, and VO₂, whose ions really pair.", "With a U, an order of the d orbitals can distort a crystal far more than it really does."], "caution": "Some of these results are doubtful; see the notes after them.", "structure": {"cell": {"a": 6.29, "b": 6.319, "c": 9.144}, "sites": [["Cs", "4i", 0, 0, 0.2495], ["V", "2b", 0, 0.5, 0.5], ["F", "4j", 0.5, 0, 0.2045], ["F", "8n", 0.2962, 0.2089, 0]], "relaxed_in": "r²SCAN+U (U = 1 eV on V)", "starting_structure": "a calculated one from the Materials Cloud three-dimensional crystals database, as copied in the data set Massive Atomic Diversity"}, "values": {"conductivity_W_per_m_K": null}, "ground_state": {"method": "r²SCAN+U", "program": "dft", "energy_above_hull_meV_per_atom": 0, "magnetic_order": "ferromagnetic", "kind_of_order_is_decided_in_this_method": false}, "notes_on_the_results": {"notes": ["Those differ slightly, which adds to the error of any difference between the runs, and can by itself fail a check.", "The conductivity isn't settled, since the fitted force constants miss the harmonic forces by 10.7%, where the limit is 5%. That is a failure of the fit, which in a magnet or a metal can come of the electrons changing their state as the atoms move.", "The fitted force constants miss the cubic forces by 38.7%, where the limit is 25%. That is a failure of the fit, which in a magnet or a metal can come of the electrons changing their state as the atoms move. Its phonons' widths are on average 34.8% of their frequencies, counting none as over 100%, where we trust this perturbation theory only up to 8%. Without four-phonon scattering, whose calculated rates are unsure once they are so high, the mean width would be 6.3%. The solution itself came to 0.42 W/(m K), as a mean over directions. That and the figures below may be far off, and count as no values. In our tests, crystals that were too anharmonic mostly came out at 0.4 to 0.9 times their measured conductivities, but CuI at 4 times. The force constants were fitted to the forces in 132 randomly displaced supercells, with Born charges found by perturbation theory with PBEsol+U, on the crystal as relaxed in that, with a U of 2.4 eV on V.", "By direction, the solution came to 0.48 W/(m K) along a, 0.43 along b and 0.36 along c.", "The heat capacity is 1.79 MJ/(m³ K). In displacements as large as classical thermal motion's, the cubic forces are 23% of the harmonic ones. The strongest bonds set that figure, which says little of a loosely held atom. Over all the modes, most of which carry little heat, the phonons' widths are on average 34.8% of their frequencies, and would be 6.3% without four-phonon scattering. Four-phonon collisions make 40% of the scattering of those that carry the heat.", "Half of the heat is carried by phonons below 35 cm⁻¹, and nine tenths below 360, in a spectrum that reaches 653 and whose widest gap runs from 443 to 568. Half is carried by free paths of over 1.3 nm, in modes that hold 1.8% of the heat capacity. Half is carried by phonons that are faster than 1.5 km/s, and half by those that live longer than 1.00 ps. These medians follow whichever modes still carry the heat, so more scattering can raise them.", "By frequency, in steps of 50 cm⁻¹ from zero, the shares of the heat are 64, 12, 1, 2, 1, 4, 4, 5 and 2%, with 4% above 450. By branch, counted from the lowest at each wavevector, the first 6 carry 12, 19, 33, 1, 2 and 0%, and the other 21 together 33%.", "These are the 8 modes with the largest shares of the heat on this mesh of 1,134 wavevectors, each with its number of equivalent wavevectors, its frequency, speed and lifetime, and their joint share: branch 3 at q = (1/9, 0, 1/7), ×4, 21 cm⁻¹, 2.7 km/s, 5.6 ps, 3.2%; branch 3 at q = (1/9, 1/9, 1/7), ×8, 25 cm⁻¹, 2.5 km/s, 3.5 ps, 3.1%; branch 3 at q = (1/9, 0, 0), ×2, 16 cm⁻¹, 2.7 km/s, 7.7 ps, 2.9%; branch 3 at q = (0, 1/9, 1/7), ×4, 20 cm⁻¹, 2.5 km/s, 4.9 ps, 2.5%; branch 3 at q = (1/9, 1/9, 0), ×4, 21 cm⁻¹, 2.5 km/s, 4.2 ps, 2.2%; branch 3 at q = (2/9, 1/9, 1/7), ×8, 37 cm⁻¹, 2.3 km/s, 3.2 ps, 2.1%; branch 3 at q = (0, 1/9, 0), ×2, 13 cm⁻¹, 2.4 km/s, 5.0 ps, 1.4%; branch 2 at q = (1/9, 0, 0), ×2, 9 cm⁻¹, 1.4 km/s, 12 ps, 1.3%. The modes nearest Γ also stand for the longer waves that the mesh misses, so their shares, and those of the lowest frequencies, depend on the mesh. The four-phonon rates are sampled at random, so the lifetime and share of a mode that is scattered mostly that way can be far off.", "It would be 69% higher without four-phonon scattering, the same with one isotope of each element, and the same by relaxation times, which treat every collision as resisting the flow. Tunnelling between modes gives 63% of it, or 0.26 W/(m K), which is left out of the shares of the heat above. Our own correction for the longest sound waves, which phono3py's mesh samples poorly, gives 3% of the conductivity. In grains of 100 nm, whose walls scatter every phonon, it is 0.41 W/(m K), or 98% as much. That includes 0.26 W/(m K) of tunnelling, which was calculated again with the walls' scattering added to the modes' widths. Of the heat in those grains, tunnelling aside, half is carried below 36 cm⁻¹ and nine tenths below 362, and the lowest three branches carry 63%. With tunnelling, the conductivity within such a grain is 0.47 W/(m K) along a, 0.42 along b and 0.35 along c. Tunnelling isn't calculated again for the mean values without four-phonon scattering and with one isotope of each element, but is held at 0.26 W/(m K).", "By the fitted force constants, the lowest optical mode at Γ is 49 cm⁻¹, with 100% of its kinetic energy on F (100% on F2); and the lowest mode of the waves that double the cell, at q = (1/2, 0, 1/2), is 28 cm⁻¹, moving the atoms mostly along b, with 61% of its kinetic energy on Cs, 26% on F (17% on F2) and 13% on V. Under 40 cm⁻¹ the fit can be off by tens of cm⁻¹, and can hide a weak instability. A mode can be low because its atoms are heavy, so these shares needn't show which atom is held most loosely.", "At 300 K its phonons are strongly damped. Heat then also shifts their frequencies, which is left out, and can change the value by a third or more.", "A separate calculation of its harmonic spectrum, by frozen waves, found no imaginary mode at its own wavevectors.", "The remaining notes are on the crystal's structure and ground state.", "The crystal's structure is within 0.1 Å of space group I4/mmm.", "The crystal's relaxation began in space group Fm-3m with 9 atoms in the primitive cell, and didn't keep that symmetry.", "The magnetic order is undecided, since the lowest states are too close to rank with confidence.", "The gap depends on the order: in r²SCAN+U and on the same k-points, another state, with opposed spins and no net moment, has a gap that is 0.08 eV wider."]}, "run_times": {"this_property": ["Drawing of randomly displaced supercells: 1 s on 4 vCPUs (AMD EPYC).", "r²SCAN+U single point, 132 runs (spin-polarised): from 17 s (27 atoms, 12 k-points) to 2.9 min (36 atoms, 12 k-points) on 16 vCPUs (AMD EPYC), summing to 2.3 h.", "r²SCAN+U single point, 2 runs (27 atoms, 9 k-points, spin-polarised): 47 to 72 s each on 4 vCPUs (AMD EPYC).", "r²SCAN+U single point, 2 runs (45 atoms, 6 k-points, spin-polarised): 8.7 to 9.0 min each on 16 vCPUs (AMD EPYC).", "PBEsol+U single point, 4 runs (9 atoms, spin-polarised): from 6 s (3×3×3 k-mesh, light settings) to 8 s (48 k-points) on 4 vCPUs (AMD EPYC), summing to 27 s.", "PBEsol+U search for the lowest filling of the orbitals, 2 runs (9 atoms, 16 k-points, spin-polarised, light settings): 5 to 37 s each on 4 vCPUs (AMD EPYC).", "PBEsol+U relaxation (9 atoms, 48 k-points, spin-polarised, 8 steps): 19 s on 4 vCPUs (AMD EPYC).", "PBEsol+U relaxation (9 atoms, 200 k-points, spin-polarised, 2 steps): 8 s on 16 vCPUs (AMD EPYC).", "PBEsol+U single point with band energies, 2 runs (9 atoms, 200 k-points, spin-polarised): 15 s (bands at 8 k-points) and 28 s (bands at 76 k-points) on 4 vCPUs (AMD EPYC).", "PBEsol+U DFPT permittivity and Born charges with their ground state (9 atoms, 5×5×5 k-mesh, further k-points of its own for the field's response, spin-polarised): 73 s on 16 vCPUs (AMD EPYC).", "phono3py and FourPhonon, phonon Boltzmann transport with three-phonon scattering and randomly sampled four-phonon processes, after a fit of force constants to given forces (9 atoms, 1,134 three-phonon q-points): 3.0 min on 16 vCPUs (Intel Xeon).", "Together these used 43 vCPU-hours."]}}